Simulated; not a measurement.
{"formula": "MgRh2IrO6", "space_group": "R3", "property": "lattice thermal conductivity", "of": {"temperature_K": 600}, "method": {"name": "the phonons' Boltzmann equation with three-phonon, four-phonon and isotope scattering but none by spins, and wave-like tunnelling between branches, on forces from r²SCAN", "program": "The DFT code, phono3py 4.13 and FourPhonon 1.3, with our own scripts for the force constants", "known_error": "In our test of r²SCAN near 300 K on 44 crystals that are bonded in three dimensions, it lay typically 13% above single crystals' measured values and 50% above polycrystals', and one in ten was off by a factor of 2. None of those was a metal or a magnet, or held hydrogen."}, "notes": ["Rh and Ir are ordered here on sites with like surroundings, over which a real sample may mix them at random. The conductivity is the ordered model's. Scattering by disorder is left out, so the disordered alloy's may be several times lower, above all where it mixes unlike masses.", "The conductivity is a mean over directions, for the perfect lattice as it is at 0 K, whether or not that survives to this temperature.", "The force constants were fitted to the forces in 70 randomly displaced supercells, with Born charges found by perturbation theory with PBEsol+U, on the crystal as relaxed in that, with a U of 2.5 eV on Ir.", "The forces are those of the antiferromagnetic state that was calculated, at 0 K. Heat that the spins carry is left out, and so is their scattering of phonons. That scattering would lower the lattice's part, above all where the spins are disordered. In our test at 300 K, MnF₂, MnO and MnTe, and NiO and Fe₂O₃ with a U, came out at 0.7 to 1.4 times their measured conductivities, but Cr₂O₃ at 3.4 times.", "The strongest bonds set the cubic forces' share, which says little of a loosely held atom.", "The carriers' medians are weighted by the heat that each mode carries, and that of the free path needn't be the product of the other two. These medians follow whichever modes still carry the heat, so more scattering can raise them.", "Branches are counted from the lowest at each wavevector.", "The phonons' mesh has 1,089 wavevectors, and a listed mode's share of the heat is that of all its equivalent wavevectors together. The modes nearest Γ also stand for the longer waves that the mesh misses, so their shares, and those of the lowest frequencies, depend on the mesh.", "Tunnelling between branches is in the conductivity, and is left out of the shares of the heat and of the medians.", "An element's sites are numbered in the order in which the structure lists them.", "The heat capacity and the diffusivity too are the vibrations' alone.", "Wavevectors q are in the reciprocal axes of the conventional cell.", "The values leave out spin–orbit coupling.", "The remaining notes are on the crystal's structure and ground state.", "With spin–orbit coupling a gap in r²SCAN is usually too narrow, so it needn't be nearer the real one than the gap without.", "The magnetic orders were compared without spin–orbit coupling, which is strong on Ir, and can change which is lowest.", "r²SCAN can choose the wrong magnetic order, or give one to a crystal that really has none."], "caution": "The crystal's structure or ground state is in some doubt; see the notes after the results.", "structure": {"cell": {"a": 5.166, "c": 13.683}, "sites": [["Mg", "3a", 0, 0, 0], ["Rh", "3a", 0, 0, 0.2], ["Rh", "3a", 0, 0, 0.7048], ["Ir", "3a", 0, 0, 0.511], ["O", "9b", 0.0069, 0.3135, 0.1061], ["O", "9b", 0.0289, 0.6674, 0.2701]], "relaxed_in": "r²SCAN", "starting_structure": "a calculated one from the Alexandria database"}, "values": {"conductivity_W_per_m_K": 9.2, "conductivity_by_axis_W_per_m_K": {"a": 9.6, "b": 9.6, "c": 8.6}, "isotopically_pure_conductivity_W_per_m_K": 9.3, "conductivity_in_100_nm_grains_W_per_m_K": 6.1, "conductivity_by_axis_within_one_100_nm_grain_W_per_m_K": {"a": 6.2, "b": 6.2, "c": 5.8}, "frequency_below_which_heat_is_carried_in_100_nm_grains_cm-1": {"50%": 93, "90%": 182}, "percent_of_heat_by_the_lowest_three_branches_in_100_nm_grains": 88, "lattice_thermal_diffusivity_mm2_per_s": 2.6, "isochoric_heat_capacity_MJ_per_m3_K": 3.6, "heat_carriers": {"median_free_path_nm": 39, "median_speed_km_per_s": 3.4, "median_lifetime_ps": 11, "percent_of_heat_capacity_that_carries_half_the_heat": 0.97}, "frequency_below_which_heat_is_carried_cm-1": {"50%": 82, "90%": 141}, "percent_of_heat_by_frequency_cm-1": {"0 to 40": 12, "40 to 60": 19, "60 to 80": 17, "80 to 100": 19, "100 to 120": 15, "120 to 140": 7, "140 to 160": 2, "160 to 180": 1, "180 to 200": 2, "over 200": 5}, "percent_of_heat_by_branch": {"1": 34, "2": 27, "3": 31, "4": 2, "5": 1, "6": 1, "7 to 30": 4}, "modes_that_carry_the_most_heat": [{"branch": 3, "at": "q = (1/11, 0, 0)", "equivalent_wavevectors": 6, "frequency_cm-1": 44, "speed_km_per_s": 6.4, "lifetime_ps": 38, "percent_of_heat": 6.0}, {"branch": 2, "at": "q = (1/11, 0, 0)", "equivalent_wavevectors": 6, "frequency_cm-1": 28, "speed_km_per_s": 4.0, "lifetime_ps": 46, "percent_of_heat": 2.9}, {"branch": 1, "at": "q = (1/11, 0, 0)", "equivalent_wavevectors": 6, "frequency_cm-1": 22, "speed_km_per_s": 3.4, "lifetime_ps": 56, "percent_of_heat": 2.5}, {"branch": 3, "at": "q = (1/11, 0, 1/3)", "equivalent_wavevectors": 6, "frequency_cm-1": 68, "speed_km_per_s": 6.2, "lifetime_ps": 16, "percent_of_heat": 2.4}, {"branch": 3, "at": "q = (0, 0, 1/3)", "equivalent_wavevectors": 2, "frequency_cm-1": 46, "speed_km_per_s": 5.5, "lifetime_ps": 41, "percent_of_heat": 2.2}, {"branch": 3, "at": "q = (1/11, 1/11, 0)", "equivalent_wavevectors": 6, "frequency_cm-1": 75, "speed_km_per_s": 6.2, "lifetime_ps": 18, "percent_of_heat": 2.2}, {"branch": 3, "at": "q = (0, 1/11, 1/3)", "equivalent_wavevectors": 6, "frequency_cm-1": 70, "speed_km_per_s": 6.3, "lifetime_ps": 12, "percent_of_heat": 2.0}, {"branch": 3, "at": "q = (2/11, 0, 0)", "equivalent_wavevectors": 6, "frequency_cm-1": 86, "speed_km_per_s": 6.0, "lifetime_ps": 17, "percent_of_heat": 1.8}], "heat_capacity_weighted_anharmonic_linewidth_percent_of_frequency": 1.6, "cubic_forces_at_classical_thermal_displacements_percent_of_harmonic": 19, "four_phonon_percent_of_heat_carrying_phonons_scattering": 5, "tunnelling_percent_of_conductivity": 3}, "ground_state": {"method": "r²SCAN", "program": "dft", "energy_above_hull_meV_per_atom": 65, "magnetic_order": "antiferromagnetic"}, "notes_on_the_results": {"notes": ["The conductivity would be 5% higher without four-phonon scattering, and unchanged in the relaxation-time approximation.", "Our own correction for the longest sound waves, which phono3py's mesh samples poorly, gives 11% of the conductivity.", "The grains' walls are taken to scatter every phonon. The conductivity in grains includes 0.24 W/(m K) of tunnelling, which was calculated again with the walls' scattering added to the modes' widths. The values by axis within one grain include tunnelling.", "By the fitted force constants, the lowest optical mode at Γ is 195 cm⁻¹, moving the atoms mostly along c, with 47% of its kinetic energy on Rh (47% on Rh1) and 43% on Ir; and the lowest mode of the waves that double the cell, at q = (0, 1/2, 1), is 110 cm⁻¹, moving the atoms mostly along c, with 48% of its kinetic energy on Ir, 32% on Rh (17% on Rh2 and 15% on Rh1) and 16% on O. A mode can be low because its atoms are heavy, so these shares needn't show which atom is held most loosely.", "A separate calculation of its harmonic spectrum, by frozen waves, found no imaginary mode at its own wavevectors.", "The remaining notes are on the crystal's structure and ground state.", "Without a U, the gap in r²SCAN of a compound with moments on an open d shell can be several times too narrow."]}, "run_times": {"this_property": ["Drawing of randomly displaced supercells: 2 s on 4 vCPUs (Intel Xeon).", "r²SCAN single point, 74 runs (spin-polarised): from 13 s (60 atoms, 2×2×2 k-mesh) to 2.1 min (100 atoms, 16 k-points) on 16 vCPUs, summing to 51 min.", "PBEsol+U single point, 12 runs (20 atoms, spin-polarised): from 6 s to 36 s (both of those: 49 k-points) on 4 vCPUs, summing to 4.0 min.", "PBEsol+U single point, 2 runs (20 atoms, spin-polarised): 16 s (256 k-points) and 17 s (196 k-points) on 16 vCPUs.", "PBEsol+U search for the lowest filling of the orbitals, 2 runs (20 atoms, 16 k-points, spin-polarised, light settings): 6 to 8 s each on 4 vCPUs (Intel Xeon).", "PBEsol+U relaxation (20 atoms, 108 k-points, spin-polarised, 5 steps): 18 s on 16 vCPUs (AMD EPYC).", "PBEsol+U single point with band energies, 2 runs (20 atoms, 196 k-points, spin-polarised): 22 s (bands at 61 k-points) and 24 s (bands at 119 k-points) on 16 vCPUs (AMD EPYC).", "PBEsol+U DFPT permittivity and Born charges with their ground state (20 atoms, 196 k-points, further k-points of its own for the field's response, spin-polarised): 2.6 min on 16 vCPUs (AMD EPYC).", "phono3py and FourPhonon, phonon Boltzmann transport with three-phonon scattering and randomly sampled four-phonon processes, after a fit of force constants to given forces (10 atoms, 1,089 three-phonon q-points): 4.2 min on 16 vCPUs (AMD EPYC).", "Together these used 16 vCPU-hours."]}}